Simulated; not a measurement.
{"formula": "LaOF", "space_group": "P4/nmm", "property": "point defect", "of": {"defect": "Sm on La's site"}, "method": {"name": "HSE06 supercell at one k-point, with the atoms held where r²SCAN left them after a search in PBEsol, and corrected for its size, with the 4f electrons of Sm held in the core, as many as Sm³⁺ has", "program": "VASP 6.6.1, with our DFT code for the band gap and the permittivities, and pydefect 0.10.1 for the correction", "known_error": "This sort of defect wasn't checked systematically, but donors' levels deeper than 0.1 eV were 0.3 eV from measured ones on average, and anion vacancies' 0.5 eV; any level at which the 4f shell of Sm gains or loses an electron is missing, and so is any charge that needs one."}, "notes": ["Charges from +2 to −2 were calculated, in a supercell of 48 atoms whose images lie 10.0 Å apart. There, at one mean-value k-point, away from Γ, VASP relaxed 13 defect structures with PBEsol, and then, with r²SCAN, the best at each charge that the defect held. A relaxation stops, often at its first step in the second functional, once it is predicted to gain under 4 meV more in the first or 8 meV in the second, and that gain is counted. One that runs out of steps may have up to 50 meV left. The size correction (after Kumagai and Oba) uses a static permittivity of 11.1 to 15.7 by axis.", "An electron that might trap itself beside it wasn't sought.", "The remaining notes are on the crystal's structure and ground state.", "The gap in r²SCAN is typically 20 to 30% too narrow, by our tests."], "caution": "Some of these results are doubtful; see the notes after them.", "values": {"stable_charges": null, "transition_levels": null}, "structure": {"origin_choice": 2, "cell": {"a": 4.076, "c": 5.827}, "sites": [["La", "2c", 0.25, 0.25, 0.2156], ["O", "2a", 0.75, 0.25, 0], ["F", "2b", 0.75, 0.25, 0.5]], "relaxed_in": "r²SCAN", "starting_structure": "a calculated one from the Materials Project"}, "ground_state": {"method": "r²SCAN", "program": "our DFT code", "energy_above_hull_meV_per_atom": 0, "magnetic_order": "none"}, "notes_on_the_results": {"notes": ["VASP then ran HSE06 on four of the defect's structures and on the perfect cell, with the atoms held. Those are the states that were stable in r²SCAN or might become so, and the hybrid hasn't tested any other charge. The valence-band top is the perfect cell's highest level, moved by r²SCAN's step from its k-point to the true top, and the gap of 6.4 eV is HSE06's by our DFT code.", "Its levels in HSE06 aren't settled, since the study in r²SCAN, with self-interaction taken out, traps a hole on it, and the hybrid binds it less than that study does, and by under 0.6 eV if at all, on a structure from that study.", "Counting from the valence-band top, the study from r²SCAN's energies, in the same gap, has (+1/0) at 0.82 eV; (0/−1) at 5.53 eV. That study's energy at a charge of +1 isn't plain r²SCAN's, whose self-interaction tends to spread a carrier. The trapped hole's energy is taken from its orbital, as calculated in the same structure without that carrier. Not all of that study's levels are settled.", "These further numbers aren't settled. By HSE06's own states, at +1, 0, −1 and −2, (+1/0) lies 0.38 eV above the valence-band top, (0/−1) lies 0.60 eV below the conduction-band bottom and (−1/−2) lies 0.12 eV below the conduction-band bottom."]}, "run_times": {"this_property": ["Our DFT code, r²SCAN single point (6 atoms, 96 k-points): 8 s on 4 vCPUs (Intel Xeon).", "Our DFT code, HSE06 single point with band energies (6 atoms, 64 k-points, bands at 4 k-points): 23 s on 16 vCPUs (AMD EPYC).", "Our DFT code, r²SCAN single point with band energies (6 atoms, 245 k-points, bands at 4 k-points): 9 s on 4 vCPUs (Intel Xeon).", "Our DFT code, r²SCAN DFPT Γ-point phonons, permittivity and Born charges with their ground state (6 atoms, 96 k-points, further k-points of its own for the field's response): 34 s on 4 vCPUs (Intel Xeon).", "pydefect, finite-size charge corrections, 21 runs: 2 to 3 s each on 4 vCPUs, summing to 56 s.", "Its runs, timed or not, include those on the perfect crystal, and the semilocal search for the defect's structures."]}}